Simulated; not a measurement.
{"formula": "YScS", "space_group": "Pmmn", "property": "band gap", "method": {"name": "HSE06, without phonons or spin–orbit coupling", "program": "dft", "known_error": "In our tests HSE06 closed several narrow gaps, of up to 0.3 eV, and an optical one of 0.75 eV. A zero can also be false where the real crystal has a lower symmetry."}, "notes": ["The calculation keeps the crystal's symmetry, so it could miss a gap that needs orbitals or charges to order, or atoms to pair."], "structure": {"origin_choice": 2, "cell": {"a": 3.72, "b": 5.123, "c": 7.384}, "sites": [["Y", "2a", 0.25, 0.25, 0.1195], ["Sc", "2a", 0.25, 0.25, 0.6212], ["S", "2b", 0.25, 0.75, 0.6141]], "relaxed_in": "r²SCAN", "starting_structure": "a calculated one from the Alexandria database"}, "values": {"band_gap_eV": 0.0}, "ground_state": {"method": "r²SCAN", "program": "dft", "energy_above_hull_meV_per_atom": 106, "band_gap_eV": 0.0, "magnetic_order": "none"}, "run_times": {"this_property": ["HSE06 single point with band energies (6 atoms, 108 k-points, bands at 10 k-points): 39 s on 16 vCPUs (Intel Xeon)."]}}